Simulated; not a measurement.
{"subject": "Diffusion of one Mg adatom at a close-packed step of Mo(110)", "series": ["Adatoms at a close-packed step of Mo(110), in which the adatom changes", "Mg adatoms at a close-packed step of metals' bcc (110) faces, in which the substrate's metal changes"], "substrate": "The cell has Mo₈₀ and one adatom, in 10.89 × 11.76 Å at 90°, and is 24.7 Å high. It was cut from the bcc crystal (a = 3.143 Å in r²SCAN+rVV10), with close-packed rows along x, and its lowest 40 atoms are held. The slab is the vicinal (5 4 1) face, whose straight steps have no kinks and lie only four or five rows apart. The clean slab was relaxed in each semilocal method, also from one random shake, which found nothing lower by over 0.02 eV. No other reconstruction was tried, whatever the real face does.", "method": {"r²SCAN+rVV10": "Plane-wave PAW in the DFT code, with a cutoff of 450 eV (the middle of a smooth one), 3 × 3 k-points centred on Γ, Gaussian smearing of 0.15 eV extrapolated to zero, and a dipole correction. Sites and saddles were run without spin, unless a test of each found a lower magnetic state. Each site and saddle is converged to 0.03 eV/Å on DFT's own forces, and each saddle's DFT curvature along its path is negative or nearly zero, unless a doubt says otherwise. Forces had an SCF tolerance of 1e-6 eV an atom, which is looser than the default. Each energy had the default, and the program's search for lower electronic states. In a magnetic slab that search keeps the order of the slab's moments.", "PBEsol": "Converged in the same way at its own lattice constant (-0.4%), with a cutoff of 420 eV. Its points began at r²SCAN+rVV10's, and it had no search of its own for other sites or paths.", "RPBE": "Converged in the same way at its own lattice constant (+1.0%), with a cutoff of 420 eV. Its points began at r²SCAN+rVV10's, and it had no search of its own for other sites or paths.", "search": "The learned potential PET-MAD-S v1.6.0, corrected to this case's 33 r²SCAN+rVV10 points, proposed the structures. From 25 unlike places it found 5 sites and traced 5 paths between sites, and 2 exchanges with one surface atom, of which DFT followed the lowest if it came within about 0.6 eV of the hops. Every energy here is DFT's, but which sites a saddle joins, and the stability of each point in other directions, rest on that corrected potential. An exchange that DFT didn't follow can still end far below the adatom's lowest site.", "left_out": "The energies have no zero-point or thermal part, and no spin–orbit coupling. The cell is neutral, and the surface has no defects but those named."}, "known_errors": ["Against 5 measured barriers along steps, r²SCAN+rVV10's median error is 35% (0.27 eV), and against 10 measured Ehrlich–Schwoebel barriers it is 0.15 eV (120% of their mean size), with 0.68 eV the worst. PBEsol's are 39% and 136%, and RPBE's 30% and 98%. Always guessing the median measured value would err by 18% and 0.05 eV (44%), so both miss our marks. It was noticed afterwards that one measured descent probably counts from a trap at the step's brink. Counted so, r²SCAN+rVV10's median error falls to 0.10 eV (85%), which still misses. Real steps have kinks, at which descent can be easier. On flat faces, mostly of metals, r²SCAN+rVV10's barriers have a median error of 26% against 87 measurements, which misses our mark of 20%.", "Against 26 measured adsorption energies of metal atoms, nearly all on metals, r²SCAN+rVV10's median error is 26% (0.53 eV; always guessing the measured median gives 15%), and it binds too strongly in 21. That misses our mark of 10%.", "A harder search from other starts, begun on another potential, was made for 7 random cases of this sort (1 slower one had not ended, and may do worse). It changed none of 27 barriers by over 0.03 eV, and 1 more had a value in only one of the searches. Rearranged structures are only met by chance, and it met one over 0.1 eV below the usual search's lowest in none of those cases.", "In 4 random cases at steps, one more layer with a finer k-mesh and more vacuum changed barriers by a mean of 0.02 eV (4% of their mean size) and at most 0.05 eV, and adsorption energies by a mean of 0.01 eV (1% or less of their mean size) and at most 0.01 eV. It changed one case's Ehrlich–Schwoebel barriers by more, from +0.09 to -0.06 eV by a hop, and from -0.07 to -0.16 by exchange. Wider terraces weren't tried. "], "meanings": "An adsorption energy is from the clean slab and the free atom, and is negative where the atom binds. The terrace's hop runs along the step, between the first and second rows behind the edge's own. A barrier for descending counts from the lowest site at the brink, or from the terrace's if the brink has none. An Ehrlich–Schwoebel barrier is the descent's saddle less that of the terrace's hop. In an exchange the adatom takes the place of an atom of the edge, and pushes it out to the step's foot. Exchange on the terrace and along the foot isn't covered, though on some (100) faces it is the terrace's easier move.", "doubts": ["Some of these results are doubtful; see the notes after them."], "energies_eV": {"barrier for hopping on the terrace": {"r²SCAN+rVV10": 0.201, "PBEsol": 0.195, "RPBE": 0.178}, "barrier for hopping along the step's foot": {"r²SCAN+rVV10": 0.251, "PBEsol": 0.242, "RPBE": 0.231}, "barrier for descending by a hop": {"r²SCAN+rVV10": 0.621, "PBEsol": 0.602, "RPBE": 0.525}, "Ehrlich–Schwoebel barrier, by a hop": {"r²SCAN+rVV10": 0.551, "PBEsol": 0.524, "RPBE": 0.444}, "energy at the step's foot, from the terrace": {"r²SCAN+rVV10": -0.647, "PBEsol": -0.643, "RPBE": -0.574}, "adsorption energy at the step's foot": {"r²SCAN+rVV10": -2.878, "PBEsol": -2.776, "RPBE": -2.183}}, "agreement_between_methods": ["The barrier for hopping along the step's foot spans 0.020 eV among these 3 methods, or 8% of their mean size.", "The adsorption energy at the step's foot spans 0.695 eV among these 3 methods, or 27% of their mean size.", "They agree on the sign of each energy that more than one of them gives."], "rates_per_second": {"about": "At 25, 100, 250 and 400 °C, for crossing one copy of that saddle from the site that its barrier counts from, by transition-state theory with no tunnelling or recrossing. Every method takes r²SCAN+rVV10's prefactors, which treat the adatom alone, on a held slab, as a quantum harmonic oscillator. The prefactors haven't been checked against measurements, and an error of 0.1 eV in a barrier changes a rate 49-fold at 25 °C and 5.6-fold at 400 °C.", "hopping on the terrace": {"prefactor": "2.9e12, 2.9e12, 2.9e12, 2.9e12 (from vibrations of 2.4, 3.9 and 7.5 THz at the site, and 3.2 and 7.4 THz across the saddle)", "r²SCAN+rVV10": "1.2e9, 5.6e9, 3.3e10, 9.0e10", "PBEsol": "1.5e9, 6.7e9, 3.8e10, 1.0e11", "RPBE": "2.9e9, 1.1e10, 5.6e10, 1.3e11", "fastest_over_slowest": "2.4, 2, 1.7, 1.5"}, "hopping along the step's foot": {"prefactor": "3.4e12, 3.3e12, 3.3e12, 3.3e12 (from vibrations of 3.2, 5.4 and 7.1 THz at the site, and 5.2 and 7.2 THz across the saddle)", "r²SCAN+rVV10": "1.9e8, 1.4e9, 1.3e10, 4.4e10", "PBEsol": "2.7e8, 1.8e9, 1.5e10, 5.1e10", "RPBE": "4.2e8, 2.5e9, 2.0e10, 6.2e10", "fastest_over_slowest": "2.2, 1.9, 1.6, 1.4"}, "descending by a hop": {"prefactor": "4.5e12, 4.5e12, 4.4e12, 4.4e12 (from vibrations of 2.3, 3.5 and 7.2 THz at the site, and 2.2 and 6.1 THz across the saddle)", "r²SCAN+rVV10": "1.4e2, 1.8e4, 4.6e6, 9.9e7", "PBEsol": "3.0e2, 3.3e4, 7.0e6, 1.4e8", "RPBE": "6.0e3, 3.6e5, 3.9e7, 5.2e8", "fastest_over_slowest": "42, 20, 8.4, 5.2"}}, "sites_and_saddles_in_r²SCAN+rVV10": {"terrace site": {"nearest_neighbours_A": "1 Mo at 2.76, 1 Mo at 2.77, 1 Mo at 3.12, 1 Mo at 3.13", "distance_beyond_the_edge's_row_A": -3.77, "height_over_the_edge's_row_A": 2.33, "most_displaced_atom_of_the_slab": "Mo, by 0.05 Å", "adatom's_Bader_charge_e": 1.07, "adatom's_Hirshfeld_moment_muB": 0.0, "cell's_moment_muB": 1.01, "change_in_the_work_function_eV": -0.48, "atoms_around_the_adatom_A": "Mg 0.00 0.00 0.00; Mo 0.90 0.84 -2.47; Mo -0.92 -1.70 -1.99; Mo 1.82 -1.66 -1.92; Mo -1.84 0.83 -2.39; Mo -0.04 -0.87 -4.29; Mo -0.01 3.34 -2.89; Mo 3.62 0.81 -2.42; Mo 0.01 -4.14 -1.57"}, "saddle on the terrace": {"energy_over_the_terrace_site_eV": 0.201, "nearest_neighbours_A": "1 Mo at 2.74, 1 Mo at 2.77", "distance_beyond_the_edge's_row_A": -3.79, "height_over_the_edge's_row_A": 2.42, "most_displaced_atom_of_the_slab": "Mo, by 0.08 Å", "adatom's_Bader_charge_e": 1.0, "adatom's_Hirshfeld_moment_muB": 0.0, "cell's_moment_muB": 1.0, "change_in_the_work_function_eV": -0.54, "adatom's_rough_share_of_the_motion_along_the_path": 0.99, "atoms_around_the_adatom_A": "Mg 0.00 0.00 0.00; Mo -0.49 0.83 -2.56; Mo 0.51 -1.77 -2.07; Mo 2.25 0.76 -2.49; Mo -2.23 -1.67 -2.03; Mo -3.17 0.80 -2.49; Mo 3.19 -1.71 -2.02"}, "site at the brink": {"energy_over_the_terrace_site_eV": 0.13, "nearest_neighbours_A": "1 Mo at 2.78, 1 Mo at 2.81, 1 Mo at 3.01, 1 Mo at 3.31", "distance_beyond_the_edge's_row_A": -1.37, "height_over_the_edge's_row_A": 2.34, "most_displaced_atom_of_the_slab": "Mo, by 0.06 Å", "adatom's_Bader_charge_e": 0.99, "adatom's_Hirshfeld_moment_muB": 0.01, "cell's_moment_muB": 1.13, "change_in_the_work_function_eV": -0.45, "atoms_around_the_adatom_A": "Mg 0.00 0.00 0.00; Mo 1.10 0.69 -2.46; Mo -0.71 -1.80 -2.04; Mo -1.64 0.70 -2.42; Mo 1.96 -1.76 -2.00; Mo 0.14 3.19 -2.90"}, "saddle of the descent by a hop": {"energy_over_the_terrace_site_eV": 0.752, "nearest_neighbours_A": "1 Mo at 2.82, 1 Mo at 2.92", "distance_beyond_the_edge's_row_A": 1.08, "height_over_the_edge's_row_A": 2.27, "most_displaced_atom_of_the_slab": "Mo, by 0.04 Å", "adatom's_Bader_charge_e": 0.72, "adatom's_Hirshfeld_moment_muB": 0.0, "cell's_moment_muB": 1.12, "change_in_the_work_function_eV": -0.53, "adatom's_rough_share_of_the_motion_along_the_path": 0.99, "atoms_around_the_adatom_A": "Mg 0.00 0.00 0.00; Mo -1.25 0.64 -2.44; Mo 1.50 0.62 -2.43; Mo 0.55 3.10 -2.84; Mo 0.54 -1.16 -4.14; Mo -3.97 0.63 -2.41; Mo -2.16 3.11 -2.82"}, "site at the step's foot": {"energy_over_the_terrace_site_eV": -0.647, "nearest_neighbours_A": "1 Mo at 2.80, 1 Mo at 2.85, 1 Mo at 2.92, 1 Mo at 3.15, 1 Mo at 3.21, 1 Mo at 3.24", "distance_beyond_the_edge's_row_A": 2.74, "height_over_the_edge's_row_A": 0.25, "most_displaced_atom_of_the_slab": "Mo, by 0.06 Å", "adatom's_Bader_charge_e": 1.24, "adatom's_Hirshfeld_moment_muB": 0.0, "cell's_moment_muB": 1.02, "change_in_the_work_function_eV": -0.21, "atoms_around_the_adatom_A": "Mg 0.00 0.00 0.00; Mo 0.92 0.87 -2.50; Mo -0.91 -1.68 -2.11; Mo -0.90 2.68 -0.75; Mo -1.83 0.84 -2.43; Mo 1.82 -1.64 -2.08; Mo 1.79 2.60 -0.74"}, "saddle along the step's foot": {"energy_over_the_terrace_site_eV": -0.397, "nearest_neighbours_A": "1 Mo at 2.80, 1 Mo at 2.82, 1 Mo at 2.89", "distance_beyond_the_edge's_row_A": 2.79, "height_over_the_edge's_row_A": 0.34, "most_displaced_atom_of_the_slab": "Mo, by 0.06 Å", "adatom's_Bader_charge_e": 1.19, "adatom's_Hirshfeld_moment_muB": 0.0, "cell's_moment_muB": 1.02, "change_in_the_work_function_eV": -0.24, "adatom's_rough_share_of_the_motion_along_the_path": 0.98, "atoms_around_the_adatom_A": "Mg 0.00 0.00 0.00; Mo -0.48 0.91 -2.60; Mo 0.46 -1.66 -2.23; Mo 0.46 2.72 -0.85; Mo 2.24 0.89 -2.54; Mo -2.25 -1.60 -2.16; Mo -2.24 2.65 -0.84; Mo 3.17 -1.61 -2.18; Mo -3.19 0.89 -2.56; Mo 3.12 2.67 -0.84"}}, "clean_surface": {"work_function_eV": {"r²SCAN+rVV10": 4.47, "PBEsol": 4.47, "RPBE": 4.2}, "largest_Hirshfeld_moment_of_an_atom_muB": {"r²SCAN+rVV10": 0.27, "PBEsol": 0.0, "RPBE": 0.0}}, "free_atom": {"moment_muB": {"r²SCAN+rVV10": 0.0, "PBEsol": 0.0, "RPBE": 0.0}}, "notes_on_the_results": {"doubts": ["The clean slab is magnetic in r²SCAN+rVV10 (up to 0.27 μB on an atom), but not in PBEsol and RPBE. That magnetism may be an error of the functional, which its values then carry."]}, "run_times": ["r²SCAN+rVV10 relaxation of a bulk metal in the DFT code (1 atoms): 9 s on 8 vCPUs (AMD EPYC).", "r²SCAN+rVV10 relaxation of a clean slab (80 atoms): 1,062 s on 16 vCPUs (AMD EPYC).", "search for sites and paths on the learned potential PET-MAD-S v1.6.0 (81 atoms): 431 s on 8 vCPUs (Intel Xeon).", "r²SCAN+rVV10 single points that steer the search in the DFT code, 3 runs (81 atoms): 575 to 815 s each on 16 vCPUs (Intel Xeon).", "search for sites and paths on the learned potential PET-MAD-S v1.6.0, corrected to the DFT points so far, 2 runs (81 atoms): 532 to 570 s each on 8 vCPUs (AMD EPYC).", "r²SCAN+rVV10 points that settle a minimum, and its search for lower states, in the DFT code, 3 runs (81 atoms): 1,940 to 2,790 s each on 16 vCPUs (AMD EPYC, Intel Xeon).", "r²SCAN+rVV10 points that settle a saddle, and its search for lower states, in the DFT code, 3 runs (81 atoms): 1,754 to 2,226 s each on 16 vCPUs (AMD EPYC, Intel Xeon).", "r²SCAN+rVV10 single point of a clean slab, with the search for lower states, in the DFT code (80 atoms): 1,233 s on 16 vCPUs (AMD EPYC).", "r²SCAN+rVV10 states of a free atom in the DFT code (1 atoms): 36 s on 8 vCPUs (AMD EPYC).", "r²SCAN+rVV10 single points for the adatom's vibrations in the DFT code, 6 runs (81 atoms): 920 to 1,233 s each on 16 vCPUs (AMD EPYC, Intel Xeon).", "PBEsol relaxation of a bulk metal in the DFT code (1 atoms): 7 s on 8 vCPUs (AMD EPYC).", "PBEsol relaxation of a clean slab, 2 runs (80 atoms): 63 to 334 s each on 16 vCPUs (AMD EPYC).", "PBEsol single point of a clean slab, with the search for lower states, in the DFT code (80 atoms): 290 s on 16 vCPUs (AMD EPYC).", "PBEsol states of a free atom in the DFT code (1 atoms): 6 s on 8 vCPUs (AMD EPYC).", "PBEsol points that settle a minimum, and its search for lower states, in the DFT code, 3 runs (81 atoms): 314 to 1,047 s each on 16 vCPUs (AMD EPYC, Intel Xeon).", "PBEsol points that settle a saddle, and its search for lower states, in the DFT code, 3 runs (81 atoms): 537 to 1,165 s each on 16 vCPUs (AMD EPYC, Intel Xeon).", "RPBE relaxation of a bulk metal in the DFT code (1 atoms): 7 s on 8 vCPUs (AMD EPYC).", "RPBE relaxation of a clean slab, 2 runs (80 atoms): 54 to 359 s each on 16 vCPUs (AMD EPYC).", "RPBE single point of a clean slab, with the search for lower states, in the DFT code (80 atoms): 329 s on 16 vCPUs (AMD EPYC).", "RPBE states of a free atom in the DFT code (1 atoms): 7 s on 8 vCPUs (AMD EPYC).", "RPBE points that settle a minimum, and its search for lower states, in the DFT code, 3 runs (81 atoms): 481 to 864 s each on 16 vCPUs (AMD EPYC, Intel Xeon).", "RPBE points that settle a saddle, and its search for lower states, in the DFT code, 3 runs (81 atoms): 596 to 721 s each on 16 vCPUs (AMD EPYC, Intel Xeon)."]}